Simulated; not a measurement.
{"material": "amorphous SiO₂/largely crystalline HfO₂ with an oxide layer of 75% V and 25% Mg", "family": "dipole layers between amorphous silica and largely crystalline hafnia", "design": {"dopant": "Mg", "codopant": "V", "share": 75}, "added_cations_1e14_per_cm2": {"Mg": 1.81, "V": 5.44}, "method": "Learned potentials made this structure. NEP89 quenched the two films, and PET-MAD relaxed them, and then, with every mass set to 25 u, melted the middle of the stack at 5000 K, held it at 3200 K for 4.5 ps, cooled it to 1400 K in 9 ps and then to 100 K, and relaxed it. r²SCAN at 500 eV (PAW, Γ point, dipole correction) then relaxed it for up to 12 steps, towards 0.12 eV/Å. Atoms tagged 0 stayed where the potentials put them, and those tagged 2 moved as one body. The undoped stacks' and crystalline oxides' values were calculated beforehand in the DFT code, with the same PAW files. A threshold shift is the vacuum step of a blank, which is the same stack with a layer of HfO₂, less this stack's.", "check_against_measurements": "This method missed its check: for six elements, differences between mean shifts were 0.32 V off, where 0.25 was allowed and predicting no change gives 0.44. That supports a large change's direction, and not its size. The other quantities are unchecked. No measured shift was compared for V.", "limits": "There is no silicon channel, gate metal or fixed charge, and the layer was put at the interface by hand. The potentials have no explicit long-range electrostatics. PET-MAD's energies favour large dipoles more than r²SCAN's do, so it probably exaggerates differences between layers. The slab's free faces can set its gap. The melt's height is fixed by an assumed volume for each oxide, which the added thickness mostly repeats.", "note": "This is one small glass. Its step scatters from glass to glass by 0.6 to 1.2 V, depending on the layer, so only the mean of many is a prediction. A state's shares are as the DFT code divides it among the atoms, and another division would give other shares.", "zero_of_the_shifts": "The blank only adds HfO₂ to HfO₂, which should shift nothing, yet its vacuum step lies 0.26 ± 0.05 V from that of the stack with no layer, for an unknown cause. So the zero of these shifts is unsure by about that much, and those from the blank were mostly more negative than the measured ones. This layer's mean shift is negative from the blank and positive from the stack with no layer, so the calculation doesn't show which way it moves a threshold.", "threshold_shift_of_all_cells_V": {"mean": -0.154, "standard_error": 0.07, "cells": 122, "mean_from_the_stack_with_no_layer": 0.121}, "r2SCAN": {"vacuum_step_hafnia_less_silica_eV": -1.554, "slab_gap_eV": 2.113, "highest_filled_state_shares": {"Si": 0.0, "O": 0.95, "Hf": 0.05, "V": 0.0, "Mg": 0.0}, "lowest_empty_state_shares": {"Si": 0.0, "O": 0.23, "Hf": 0.02, "V": 0.74, "Mg": 0.0}, "threshold_shift_V": 0.074, "largest_force_left_eV_per_angstrom": 0.092, "dopants": {"Mg": {"effective_coordination_number": 4.37, "oxygen_bond_angstrom": 2.051, "share_of_its_oxygens_on_Si": 0.25, "share_of_its_oxygens_on_Hf": 0.62}, "V": {"effective_coordination_number": 3.96, "oxygen_bond_angstrom": 1.736, "share_of_its_oxygens_on_Si": 0.12, "share_of_its_oxygens_on_Hf": 0.84}}, "Si_O_Si_bridges": 44, "oxygens_on_one_Si": 8, "O_O_bonds": 0}, "structure_from_the_learned_potentials": {"cell_angstrom": [10.5, 10.5, 29.0], "elements": "Si O Si O O O O O O Si O O Si O O O Si O O O Si O O O Si O O O O O Si O Si Si Si Si Si Si O O O O O Si Si O O O Si O O Si O Si Si O O Si O Si O O O O Si O O O O O Si O O Hf O O O O O O O O Hf Hf O Hf O O Hf O O O O O O O O O Hf Hf Hf Hf Hf Hf Hf O Hf O O O O O Hf Hf Hf Hf O O O Hf O O O Hf O O O Hf O O O O O Hf Hf O O O O Hf O Hf O O O O O O V O O O O O Mg V V O O O O V O V O Mg O O V", "tags": "0010100110000100011111110000010100001110001101101101011001100100011011102112212211121121212121122212121112211112112122112222112222121221121212211111111111111111111111111", "positions_angstrom": [[4.132, 8.754, 5.717], [2.688, 8.373, 5.015], [8.678, 10.333, 12.505], [7.721, 10.191, 6.078], [8.964, 10.283, 14.09], [3.812, 10.216, 6.325], [1.936, 1.716, 5.835], [3.73, 3.156, 9.82], [3.991, 9.287, 12.184], [5.612, 3.394, 6.429], [0.353, 2.418, 7.925], [10.269, 0.332, 6.431], [8.254, 7.881, 8.252], [9.423, 2.718, 10.128], [8.756, 3.938, 7.687], [3.432, 5.638, 8.135], [9.342, 2.672, 8.518], [1.332, 1.843, 10.192], [2.109, 7.626, 11.996], [6.11, 2.539, 10.71], [3.572, 8.016, 11.278], [5.675, 5.016, 10.136], [6.877, 2.986, 13.355], [1.372, 6.358, 9.747], [0.407, 1.832, 6.387], [3.043, 1.366, 8.104], [9.001, 9.326, 8.235], [4.945, 4.82, 6.005], [0.233, 7.231, 5.336], [8.354, 8.815, 11.984], [9.237, 6.753, 5.775], [3.347, 7.988, 9.668], [8.638, 3.799, 6.06], [2.546, 6.866, 8.76], [3.883, 5.871, 6.58], [1.753, 7.31, 5.862], [1.052, 6.469, 11.335], [6.319, 1.928, 12.233], [3.439, 0.697, 10.71], [9.83, 2.774, 5.559], [2.514, 5.866, 5.685], [5.71, 3.415, 8.033], [0.324, 2.637, 12.452], [2.14, 0.365, 14.986], [7.04, 8.724, 5.859], [7.375, 0.724, 12.133], [1.457, 1.506, 15.933], [8.46, 1.379, 8.04], [5.318, 3.506, 9.642], [9.877, 0.432, 11.535], [4.424, 7.41, 6.605], [8.465, 7.369, 11.316], [5.634, 8.903, 5.055], [5.825, 5.807, 11.543], [10.485, 1.884, 11.095], [9.16, 6.843, 7.398], [8.917, 5.226, 5.347], [2.848, 1.791, 9.664], [8.086, 7.4, 9.743], [3.354, 1.25, 6.536], [6.888, 8.104, 7.38], [9.992, 6.84, 11.556], [7.098, 3.296, 5.763], [4.581, 2.198, 6.024], [8.854, 0.055, 7.19], [2.385, 0.433, 13.339], [4.901, 1.286, 12.769], [1.863, 7.658, 7.482], [7.337, 6.323, 11.842], [4.77, 7.01, 11.568], [3.658, 0.385, 12.28], [8.114, 7.74, 5.112], [9.129, 1.539, 23.931], [8.911, 10.491, 19.587], [8.054, 5.003, 20.38], [6.32, 1.537, 23.981], [9.13, 5.042, 23.928], [8.192, 8.66, 20.27], [1.39, 3.288, 22.169], [3.886, 8.538, 23.932], [5.186, 8.767, 20.1], [10.335, 1.574, 19.705], [8.431, 10.179, 16.051], [10.424, 10.286, 23.558], [8.085, 6.356, 18.288], [3.627, 3.122, 19.845], [3.88, 1.544, 23.927], [5.033, 4.14, 15.296], [7.758, 1.539, 22.458], [5.433, 3.778, 19.215], [3.921, 6.787, 21.972], [10.027, 10.365, 17.639], [9.136, 8.54, 23.931], [3.706, 0.676, 15.511], [1.545, 9.408, 15.35], [3.877, 5.042, 23.932], [6.319, 5.037, 23.982], [3.915, 3.295, 21.972], [6.428, 1.886, 18.494], [5.174, 6.788, 23.558], [9.117, 6.87, 19.879], [2.509, 5.039, 22.456], [9.39, 3.485, 19.723], [1.331, 3.883, 13.534], [1.728, 6.623, 19.402], [6.64, 3.289, 22.168], [10.427, 6.788, 23.553], [0.067, 5.289, 19.678], [2.76, 2.63, 18.059], [7.851, 1.597, 20.276], [5.313, 2.159, 16.93], [9.166, 3.287, 21.974], [3.583, 2.807, 16.107], [8.026, 6.332, 16.274], [7.757, 5.039, 22.457], [3.659, 10.236, 19.672], [9.169, 10.287, 21.974], [1.071, 5.039, 23.979], [10.253, 3.18, 17.743], [1.04, 1.432, 18.046], [1.07, 1.537, 23.985], [6.326, 8.54, 23.983], [6.644, 10.287, 22.166], [5.17, 3.289, 23.556], [2.188, 4.51, 16.498], [6.142, 5.536, 17.279], [6.645, 6.79, 22.171], [5.177, 10.287, 23.556], [1.394, 10.289, 22.169], [3.92, 10.285, 21.975], [2.554, 1.465, 20.377], [9.17, 6.79, 21.971], [4.936, 1.33, 19.692], [2.513, 8.54, 22.458], [2.506, 1.539, 22.458], [4.617, 9.794, 17.775], [2.695, 4.946, 20.3], [1.396, 6.79, 22.164], [1.587, 6.278, 14.596], [10.42, 3.287, 23.558], [8.598, 8.208, 16.161], [7.762, 8.539, 22.459], [1.077, 8.537, 23.981], [2.667, 8.309, 20.373], [1.499, 5.13, 12.034], [5.321, 4.884, 12.779], [7.574, 0.26, 18.063], [7.783, 3.52, 18.408], [6.642, 5.041, 18.76], [0.178, 7.943, 19.245], [6.443, 10.068, 15.645], [10.432, 3.726, 14.918], [1.63, 7.046, 17.336], [2.924, 3.07, 14.213], [2.479, 8.035, 14.245], [9.334, 3.315, 16.157], [4.537, 7.242, 20.138], [2.092, 10.248, 18.368], [6.885, 6.032, 14.579], [5.874, 6.181, 19.905], [3.729, 6.843, 18.731], [1.195, 5.81, 16.185], [9.971, 5.703, 16.422], [4.817, 9.836, 16.107], [8.829, 1.762, 15.931], [0.912, 8.943, 17.389], [4.164, 8.528, 15.305], [7.921, 4.202, 15.783], [6.24, 4.469, 14.231]]}, "structure_after_r2SCAN": {"cell_angstrom": [10.5, 10.5, 29.0], "elements": "Si O Si O O O O O O Si O O Si O O O Si O O O Si O O O Si O O O O O Si O Si Si Si Si Si Si O O O O O Si Si O O O Si O O Si O Si Si O O Si O Si O O O O Si O O O O O Si O O Hf O O O O O O O O Hf Hf O Hf O O Hf O O O O O O O O O Hf Hf Hf Hf Hf Hf Hf O Hf O O O O O Hf Hf Hf Hf O O O Hf O O O Hf O O O Hf O O O O O Hf Hf O O O O Hf O Hf O O O O O O V O O O O O Mg V V O O O O V O V O Mg O O V", "tags": "0010100110000100011111110000010100001110001101101101011001100100011011102112212211121121212121122212121112211112112122112222112222121221121212211111111111111111111111111", "positions_angstrom": [[4.132, 8.754, 5.717], [2.688, 8.373, 5.015], [8.756, 10.237, 12.32], [7.721, 10.191, 6.078], [9.137, 10.238, 13.888], [3.812, 10.216, 6.325], [1.936, 1.716, 5.835], [3.771, 3.138, 9.848], [4.057, 9.186, 12.09], [5.612, 3.394, 6.429], [0.353, 2.418, 7.925], [10.269, 0.332, 6.431], [8.254, 7.881, 8.252], [9.434, 2.71, 10.12], [8.756, 3.938, 7.687], [3.432, 5.638, 8.135], [9.342, 2.672, 8.518], [1.384, 1.885, 10.222], [2.298, 7.31, 12.009], [6.166, 2.437, 10.616], [3.7, 7.876, 11.252], [5.794, 4.956, 10.069], [6.901, 2.858, 13.234], [1.354, 6.341, 9.697], [0.407, 1.832, 6.387], [3.043, 1.366, 8.104], [9.001, 9.326, 8.235], [4.945, 4.82, 6.005], [0.233, 7.231, 5.336], [8.425, 8.692, 11.931], [9.237, 6.753, 5.775], [3.382, 7.93, 9.67], [8.638, 3.799, 6.06], [2.546, 6.866, 8.76], [3.883, 5.871, 6.58], [1.753, 7.31, 5.862], [1.126, 6.281, 11.29], [6.362, 1.799, 12.118], [3.485, 0.602, 10.573], [9.83, 2.774, 5.559], [2.514, 5.866, 5.685], [5.71, 3.415, 8.033], [0.173, 2.466, 12.469], [2.196, 0.039, 14.7], [7.04, 8.724, 5.859], [7.424, 0.6, 12.006], [1.609, 1.184, 15.691], [8.46, 1.379, 8.04], [5.359, 3.459, 9.626], [9.913, 0.307, 11.299], [4.424, 7.41, 6.605], [8.576, 7.244, 11.283], [5.634, 8.903, 5.055], [5.966, 5.717, 11.479], [10.484, 1.815, 11.033], [9.16, 6.843, 7.398], [8.917, 5.226, 5.347], [2.881, 1.787, 9.653], [8.155, 7.329, 9.727], [3.354, 1.25, 6.536], [6.888, 8.104, 7.38], [10.103, 6.743, 11.586], [7.098, 3.296, 5.763], [4.581, 2.198, 6.024], [8.854, 0.055, 7.19], [2.353, 0.299, 13.082], [4.95, 1.144, 12.643], [1.863, 7.658, 7.482], [7.5, 6.146, 11.809], [4.995, 6.988, 11.469], [3.697, 0.269, 12.129], [8.114, 7.74, 5.112], [9.263, 1.255, 23.5], [9.066, 10.205, 19.214], [8.181, 4.707, 19.928], [6.454, 1.252, 23.55], [9.264, 4.757, 23.498], [8.357, 8.378, 19.887], [1.524, 3.004, 21.739], [4.019, 8.253, 23.501], [5.352, 8.405, 19.692], [10.51, 1.242, 19.456], [8.557, 9.909, 15.767], [10.558, 10.002, 23.127], [7.982, 6.308, 18.006], [3.843, 2.833, 19.434], [4.014, 1.26, 23.496], [5.042, 3.954, 15.124], [7.891, 1.254, 22.027], [5.669, 3.377, 18.812], [4.055, 6.503, 21.542], [10.166, 10.139, 17.338], [9.269, 8.255, 23.501], [3.809, 0.26, 15.147], [1.609, 9.076, 15.04], [4.011, 4.757, 23.502], [6.453, 4.753, 23.552], [4.048, 3.01, 21.541], [6.6, 1.589, 18.012], [5.308, 6.504, 23.127], [9.268, 6.59, 19.469], [2.642, 4.755, 22.025], [9.516, 3.137, 19.339], [1.356, 3.69, 13.392], [1.852, 6.308, 18.958], [6.774, 3.004, 21.738], [10.56, 6.504, 23.123], [0.21, 5.008, 19.299], [2.979, 2.344, 17.674], [8.018, 1.391, 19.819], [5.492, 1.764, 16.444], [9.3, 3.003, 21.544], [3.716, 2.434, 15.728], [8.081, 6.166, 15.998], [7.89, 4.754, 22.027], [3.85, 9.908, 19.24], [9.303, 10.002, 21.543], [1.204, 4.754, 23.548], [10.424, 2.809, 17.493], [1.26, 1.134, 17.832], [1.203, 1.253, 23.554], [6.46, 8.255, 23.553], [6.777, 10.003, 21.735], [5.303, 3.004, 23.125], [2.245, 4.187, 16.228], [6.206, 5.265, 16.98], [6.779, 6.505, 21.74], [5.311, 10.002, 23.125], [1.527, 10.004, 21.739], [4.053, 10.001, 21.544], [2.702, 1.184, 19.914], [9.303, 6.505, 21.541], [5.109, 0.997, 19.221], [2.646, 8.255, 22.027], [2.64, 1.254, 22.028], [4.764, 9.42, 17.385], [2.876, 4.666, 19.862], [1.53, 6.506, 21.733], [1.42, 5.844, 14.315], [10.554, 3.003, 23.127], [8.915, 7.961, 15.842], [7.895, 8.254, 22.028], [1.21, 8.252, 23.55], [2.82, 7.981, 19.947], [1.5, 4.835, 11.799], [5.377, 4.774, 12.651], [7.677, -0.116, 17.723], [7.999, 3.295, 17.863], [6.763, 4.778, 18.43], [0.328, 7.664, 18.843], [6.588, 9.596, 15.284], [10.537, 3.492, 14.912], [1.662, 6.71, 16.898], [2.988, 2.844, 13.904], [2.502, 7.554, 14.147], [9.277, 3.124, 16.026], [4.611, 6.923, 19.705], [2.247, 9.892, 17.997], [6.794, 5.995, 14.439], [5.837, 5.699, 19.621], [3.847, 6.582, 18.252], [1.112, 5.357, 15.939], [9.917, 5.327, 16.447], [4.94, 9.422, 15.718], [8.701, 1.601, 15.786], [0.963, 8.641, 17.019], [4.243, 8.084, 15.012], [7.968, 4.107, 15.35], [6.291, 4.348, 14.121]]}, "run_times": ["melt and quench of 2 cells with the learned potential PET-MAD, 64 runs (169 atoms): 4,422 to 5,879 s each on 4 vCPUs (AMD EPYC).", "r²SCAN relaxation, 128 runs (169 atoms): 109 to 1,428 s each on 16 vCPUs (AMD EPYC, Intel Xeon).", "HSE06 single point, 4 runs (169 atoms): 686 to 1,022 s each on 16 vCPUs (AMD EPYC)."]}